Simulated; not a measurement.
{"molecule": "LaH2(OH)", "what": "The cross section and rate for the ionisation of dihydrido(hydroxo)lanthanum by electrons, with its polarisability, in the gas", "formula": "H3LaO", "ligands": {"OH": "hydroxo"}, "about": "Each species is calculated as one molecule in vacuum, in its lowest form found. Molecules are chosen to fill series, and some have never been made.", "series": ["The ions of MH2(OH), in the gas", "The ions of La(OH)X2, in the gas", "The ions of LaH2X, in the gas", "The ions of LaH₃₋ₙ(OH)ₙ, in the gas"], "method": {"structure": "The lowest form found of the neutral, a singlet, from starts that the learned potential OrbMol-v2 proposed. It was relaxed in ωB97X-D3(BJ), in PySCF.", "cross_section": "The binary-encounter-Bethe (BEB) model of Kim and Rudd (Phys. Rev. A 50, 3954), a formula with no fitted constant, on the binding and kinetic energies of Hartree–Fock orbitals from PySCF 2.15.1. Those are in def2-TZVP. The level with the largest share (100%) of the orbital that ωB97X-D3(BJ)'s ion lacks is moved to ωB97M-V's vertical ionisation energy, as is any that lies above that, and the others keep Hartree–Fock's energies, which are often too deep. The rates depend strongly on those levels, so they're rougher than the peak. It's the total over all the ions that a collision gives, but leaves out excitation followed by autoionisation. Orbitals of like energies are listed together. Atoms beyond Ne have that basis uncontracted, and SBKJC core potentials, after Huo and Kim (Chem. Phys. Lett. 319, 576). Ionisation from those cores is left out.", "on_G₀W₀'s_levels": "The same sum, on ωB97X-D3(BJ)'s orbitals in that basis, with their binding energies from PySCF's G₀W₀ (density-fitted, by analytic continuation), and with no level moved. Each estimates a band of the photoelectron spectrum, without spin–orbit coupling, though beyond about 20 eV a real band often breaks up into satellites. Levels that DFT puts deeper than 40 eV only keep DFT's energies, and are marked so. A level's make-up is Löwdin's, in the free atoms' orbitals.", "dipole_and_polarisability": "ωB97M-V without its VV10 term, in PySCF, with all electrons in x2c-TZVPPall and diffuse functions. The polarisability is the electronic part alone, from the dipole in small static fields."}, "checks_against_measurements": ["On 1 measured peak cross section of a transition metal's compound, BEB on Hartree–Fock's levels is off by 0.30 Å² (2.0%), but that is too few to judge. BEB on G₀W₀'s levels is off by 9.7%.", "The rates, and the cross sections away from the peak, aren't checked.", "On 23 measured first photoelectron bands of transition metals' compounds (mostly closed shells), G₀W₀ is off by a mean of 0.25 eV (2.6%) and at most 0.7 eV, which passes the limit of 5% that was set beforehand. Their deeper levels aren't checked.", "On 16 measured polarisabilities (of hydrides, halides, three metallocenes and OsO4), ωB97M-V is off by a mean of 0.31 Å³ (3.6%), which passes the limit of 6% that was set beforehand, as do its trends. It had no case like this one, so this counts as unchecked."], "vertical_ionisation_energy_eV": {"ωB97M-V": 8.67, "PBE0-D3(BJ)": 8.36, "r²SCAN-D4": 8.16, "B2GP-PLYP-D3(BJ)": 8.48, "CCSD(T)": 8.59}, "Hartree–Fock_orbitals_[binding_eV,kinetic_eV,electrons]": [[9.1, 15.2, 2, "moved to the ionisation energy"], [9.5, 12.7, 2], [12.8, 54.8, 4], [16.6, 53.7, 2], [27.6, 30.1, 2], [27.9, 24.1, 4], [34.9, 68.2, 2], [48.7, 17.2, 2], [558.2, 794.4, 2]], "BEB_cross_section_Å²": {"10 eV": 0.487, "12 eV": 1.51, "15 eV": 2.99, "20 eV": 4.93, "30 eV": 7.02, "50 eV": 8.57, "70 eV": 8.74, "100 eV": 8.29, "200 eV": 6.41, "500 eV": 3.71, "1000 eV": 2.24}, "its_peak": {"eV": 64, "Å²": 8.76}, "BEB_rate_coefficient_for_Maxwellian_electrons_m³_per_s": {"kT = 2 eV": {"value": 6.8e-16, "with_the_methods'_highest_and_lowest_ionisation_energies": [6.8e-16, 8.6e-16]}, "kT = 3 eV": {"value": 4.1e-15, "with_the_methods'_highest_and_lowest_ionisation_energies": [4.1e-15, 4.8e-15]}, "kT = 5 eV": {"value": 2e-14, "with_the_methods'_highest_and_lowest_ionisation_energies": [2e-14, 2.2e-14]}, "kT = 10 eV": {"value": 7.9e-14, "with_the_methods'_highest_and_lowest_ionisation_energies": [7.9e-14, 8.5e-14]}}, "on_G₀W₀'s_levels": {"G₀W₀_levels_[binding_eV,kinetic_eV,electrons,make-up]": [[8.6, 16.2, 2, "68% H 1s, 23% La 5d"], [9.0, 13.2, 2, "64% H 1s"], [11.4, 55.0, 4, "89% O 2p"], [15.3, 55.6, 2, "64% O 2p"], [25.4, 35.0, 2, "74% La 5p"], [25.9, 24.2, 4, "98% La 5p"], [30.0, 63.8, 2, "65% O 2s"], [44.0, 17.4, 2, "98% La 5s", "DFT's"], [521.9, 793.9, 2, "100% O 1s", "DFT's"]], "BEB_cross_section_Å²": {"10 eV": 0.67, "12 eV": 1.83, "15 eV": 3.54, "20 eV": 5.65, "30 eV": 7.92, "50 eV": 9.59, "70 eV": 9.72, "100 eV": 9.19, "200 eV": 7.06, "500 eV": 4.06, "1000 eV": 2.44}, "its_peak": {"eV": 63, "Å²": 9.76}, "BEB_rate_coefficient_for_Maxwellian_electrons_m³_per_s": {"kT = 2 eV": 8.4e-16, "kT = 3 eV": 4.9e-15, "kT = 5 eV": 2.3e-14, "kT = 10 eV": 9.1e-14}, "agreement": "Its first level, at 8.58 eV, is 1% below ωB97M-V's vertical ionisation energy. Its peak is 11% above that on Hartree–Fock's levels, and its rate at kT = 3 eV is 20% above theirs."}, "in_ωB97M-V": {"dipole_moment_D": 4.6, "mean_polarisability_Å³": 9.08}, "atoms_in_ωB97X-D3(BJ)_Å": "La 0.000 0.000 0.000; H -0.945 -1.856 -0.556; H 1.980 -0.234 0.820; O -0.030 1.419 -1.607; H 0.035 1.962 -2.390", "run_times": ["ωB97X-D3(BJ) relaxations of a neutral species, with its vibrations, and its single points in four functionals and with spin–orbit coupling, and its ions at that structure, its Hartree–Fock orbitals and its dipole in small fields, in PySCF (5 atoms): 217 s on 4 vCPUs (AMD EPYC).", "ωB97X-D3(BJ) single points of a neutral and its cation, with the neutral's Hartree–Fock orbitals and G0W0 levels, in PySCF (5 atoms): 13 s on 4 vCPUs (AMD EPYC)."]}